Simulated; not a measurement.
{"material": "amorphous Hf₀.₉Ti₀.₁O₂ on SiGe₃", "family": "amorphous insulators on silicon, germanium and other cubic channels", "design": {"channel": "SiGe3", "host": "Hf", "guest": "Ti", "share": 0.1, "nitrogen": 0}, "what": "one periodic stack of amorphous Hf₀.₉Ti₀.₁O₂ and SiGe₃(001), with two interfaces", "formula": "Hf36Ti4Ge64O96Si24", "method": "A stack is periodic, with two abrupt interfaces on SiGe₃(001), and has no native oxide, interlayer, hydrogen or fixed charge. The insulator has just enough extra anions to take the electrons of the faces' cut bonds. The channel is an unstrained, ordered cell of eight atoms, and not a random alloy. The insulator was melted and quenched between the faces by the learned potential PET-MAD, with every mass set to 25 u, under restraints that keep the channel whole, its back bonds free of anions, the anions apart and the film unpolarised. Then r²SCAN relaxed it for up to about eight steps at one k-point, with the channel's inner planes held, and lined up the two sides by the potentials at their atoms. The insulator's edges are medians over 6 cells of the glass alone, which PET-MAD quenched and r²SCAN relaxed. They are from PBE0 with 1/ε∞ of exact exchange, in one snapshot of PET-MAD's zero-point and 300 K vibrations. The channel's edges are HSE06's at r²SCAN's lattice, with the valence edge raised as spin–orbit coupling raises r²SCAN's. The code is our DFT code, but for the channel's lattice and spin–orbit shift and the glass's ε∞, which are VASP's.", "check_against_measurements": {"summary": "This method failed its check, against internal photoemission from one group on 12 channels and photoemission from seven groups on silicon. Between channels, a change in the insulator's conduction edge over the channel's valence edge was 0.68 eV off (root mean square), where 0.5 was allowed and predicting no change gives 0.70. A change of insulator was 0.69 eV off for electrons, against 0.64, and 0.87 for holes, against 0.92. Without silica, both were about twice as far off as predicting no change. Against internal photoemission, the conduction edges of insulators other than silica lay 0.5 eV too low on silicon, on average, and 0.5 eV too high on germanium. Barriers for holes were 0.7 eV too high on average, and Al₂O₃'s and HfO₂'s on silicon 0.9 to 2.3 eV too high. Nine of the alloy channels weren't compared, SiGe among them. The channel's gap, which the barrier for electrons subtracts, is unchecked, as are the density, the permittivity and the bonds.", "properties": {}}, "caveats": ["The potential feels no long-range field, and it sets where the ions near the interface end up, and so the interface's dipole. Melting eight pairs again in r²SCAN moved their mean barriers by up to 0.7 eV, and the standard errors leave that out.", "A stack has a gap if r²SCAN gives it over 0.3 eV at its one k-point. The others are averaged in, and the mean is unsound if they are the majority.", "By our own rule, a cell is partly crystallised if its cations' strongest Bragg peak is over half a perfect crystal's. Glassy ones have 0.15 to 0.4 of it, and some lie between.", "The hybrid's gaps of these glasses can miss those of real films by about 2 eV either way. Silica's is 9.9 eV against a measured 8.9 (Afanas'ev and Stesmans, 2000)."], "this_stack": {"electron_barrier_ev": 2.258, "hole_barrier_ev": 2.749, "r2scan_gap_at_one_k_point_ev": 0.344}, "mean_of_all_stacks": {"electron_barrier_ev": 2.162, "hole_barrier_ev": 2.843, "percent_with_a_gap": 100.0}, "partly_crystallised": false, "strongest_bragg_peak_of_the_cations": 0.317, "mean_atom_of_the_channel_faces": {"bonds_to_insulator_anions": 2.0, "bonds_to_insulator_cations": 0.0, "bonds_along_the_face": 0.0, "share_with_under_four_bonds": 0.062}, "largest_force_left_ev_angstrom": 0.028, "quench_ps": 13.8, "structure_from_learned_potential": {"lattice_angstrom": [[11.229, 0.0, 0.0], [0.0, 11.229, 0.0], [0.0, 0.0, 30.991]], "sites_fractional": [["Ge", 0.9874, 0.9544, 0.4459], ["Ge", 0.2649, 0.2505, 0.4502], ["Ge", 0.968, 0.4922, 0.4592], ["Ge", 0.2564, 0.7681, 0.4461], ["Ge", 0.4741, 0.9808, 0.4686], ["Ge", 0.7618, 0.2662, 0.4538], ["Ge", 0.478, 0.4621, 0.4538], ["Ge", 0.7552, 0.7557, 0.4489], ["Ge", 0.3805, 0.1088, 0.4075], ["Ge", 0.376, 0.6172, 0.4092], ["Ge", 0.8699, 0.1163, 0.4105], ["Ge", 0.8635, 0.6127, 0.4049], ["Si", 0.1224, 0.3814, 0.4133], ["Si", 0.1281, 0.8708, 0.3967], ["Si", 0.6223, 0.3683, 0.4057], ["Si", 0.6155, 0.8831, 0.4106], ["Si", 0.2505, 0.002, 0.3601], ["Si", 0.2448, 0.4979, 0.3649], ["Si", 0.7437, 0.9963, 0.3643], ["Si", 0.7413, 0.4917, 0.3613], ["Ge", 0.001, 0.2503, 0.3666], ["Ge", 0.9941, 0.7406, 0.3608], ["Ge", 0.4974, 0.2435, 0.3626], ["Ge", 0.5026, 0.7485, 0.3647], ["Ge", 0.1264, 0.1236, 0.317], ["Ge", 0.3736, 0.3764, 0.317], ["Ge", 0.1264, 0.6236, 0.317], ["Ge", 0.3736, 0.8764, 0.317], ["Ge", 0.6264, 0.1236, 0.317], ["Ge", 0.8736, 0.3764, 0.317], ["Ge", 0.6264, 0.6236, 0.317], ["Ge", 0.8736, 0.8764, 0.317], ["Ge", 0.0014, 0.9986, 0.2707], ["Ge", 0.2486, 0.2514, 0.2707], ["Ge", 0.0014, 0.4986, 0.2707], ["Ge", 0.2486, 0.7514, 0.2707], ["Ge", 0.5014, 0.9986, 0.2707], ["Ge", 0.7486, 0.2514, 0.2707], ["Ge", 0.5014, 0.4986, 0.2707], ["Ge", 0.7486, 0.7514, 0.2707], ["Ge", 0.3736, 0.1236, 0.2255], ["Ge", 0.3736, 0.6236, 0.2255], ["Ge", 0.8736, 0.1236, 0.2255], ["Ge", 0.8736, 0.6236, 0.2255], ["Si", 0.1264, 0.3764, 0.2254], ["Si", 0.1264, 0.8764, 0.2254], ["Si", 0.6264, 0.3764, 0.2254], ["Si", 0.6264, 0.8764, 0.2254], ["Si", 0.2486, 0.9986, 0.1812], ["Si", 0.2486, 0.4986, 0.1812], ["Si", 0.7486, 0.9986, 0.1812], ["Si", 0.7486, 0.4986, 0.1812], ["Ge", 0.0014, 0.2514, 0.1812], ["Ge", 0.0014, 0.7514, 0.1812], ["Ge", 0.5014, 0.2514, 0.1812], ["Ge", 0.5014, 0.7514, 0.1812], ["Ge", 0.1264, 0.1236, 0.1359], ["Ge", 0.3736, 0.3764, 0.1359], ["Ge", 0.1264, 0.6236, 0.1359], ["Ge", 0.3736, 0.8764, 0.1359], ["Ge", 0.6264, 0.1236, 0.1359], ["Ge", 0.8736, 0.3764, 0.1359], ["Ge", 0.6264, 0.6236, 0.1359], ["Ge", 0.8736, 0.8764, 0.1359], ["Ge", 0.005, 0.9981, 0.0882], ["Ge", 0.2483, 0.2501, 0.089], ["Ge", 0.0002, 0.5059, 0.0868], ["Ge", 0.247, 0.7497, 0.0873], ["Ge", 0.5041, 0.0038, 0.0874], ["Ge", 0.7481, 0.2491, 0.0895], ["Ge", 0.4996, 0.5054, 0.0894], ["Ge", 0.7461, 0.7547, 0.0871], ["Ge", 0.3769, 0.1312, 0.0417], ["Ge", 0.3661, 0.6168, 0.0416], ["Ge", 0.8707, 0.1181, 0.0447], ["Ge", 0.8731, 0.6354, 0.0392], ["Si", 0.1278, 0.3756, 0.0441], ["Si", 0.1248, 0.8757, 0.0403], ["Si", 0.6324, 0.3857, 0.047], ["Si", 0.6304, 0.8855, 0.0404], ["Si", 0.2677, 0.9857, 0.0005], ["Si", 0.2576, 0.4661, 0.9932], ["Si", 0.7726, 0.9897, 0.9945], ["Si", 0.7625, 0.4888, 0.0002], ["Ge", 0.9651, 0.2776, 0.0023], ["Ge", 0.9809, 0.7758, 0.9871], ["Ge", 0.4949, 0.2879, 0.9982], ["Ge", 0.4747, 0.7793, 0.9992], ["O", 0.7747, 0.4627, 0.7149], ["O", 0.5766, 0.0862, 0.5917], ["O", 0.1955, 0.5886, 0.976], ["O", 0.6954, 0.4965, 0.8153], ["Hf", 0.6407, 0.7993, 0.7012], ["Hf", 0.1686, 0.2079, 0.9301], ["Hf", 0.0601, 0.4784, 0.8138], ["Hf", 0.4409, 0.3187, 0.6334], ["O", 0.3001, 0.7908, 0.7853], ["O", 0.0922, 0.1271, 0.578], ["O", 0.9275, 0.6008, 0.8133], ["Hf", 0.7685, 0.9682, 0.844], ["O", 0.5213, 0.6452, 0.5727], ["O", 0.9916, 0.2726, 0.6659], ["O", 0.2035, 0.0628, 0.9625], ["O", 0.749, 0.9627, 0.704], ["Hf", 0.1646, 0.8, 0.6237], ["Hf", 0.3933, 0.3956, 0.9059], ["O", 0.5524, 0.5015, 0.5007], ["O", 0.3667, 0.3721, 0.8373], ["O", 0.8807, 0.8393, 0.8538], ["O", 0.4179, 0.5014, 0.6416], ["O", 0.9821, 0.4462, 0.7488], ["O", 0.1958, 0.1488, 0.7142], ["O", 0.6342, 0.986, 0.8921], ["Hf", 0.423, 0.0, 0.6134], ["O", 0.8671, 0.8923, 0.9742], ["O", 0.9937, 0.239, 0.9452], ["O", 0.5311, 0.0698, 0.7569], ["O", 0.3964, 0.4151, 0.9778], ["Hf", 0.2655, 0.2093, 0.8327], ["O", 0.6082, 0.3887, 0.6593], ["O", 0.8577, 0.4726, 0.6375], ["O", 0.5323, 0.2675, 0.9424], ["O", 0.6604, 0.6878, 0.8678], ["O", 0.3363, 0.5666, 0.7173], ["O", 0.2487, 0.3453, 0.6249], ["O", 0.0683, 0.9452, 0.4942], ["O", 0.8069, 0.0364, 0.7893], ["O", 0.2158, 0.979, 0.6429], ["O", 0.6771, 0.1808, 0.687], ["O", 0.4113, 0.1437, 0.6546], ["Hf", 0.8087, 0.3959, 0.7743], ["O", 0.0613, 0.4265, 0.8782], ["O", 0.6052, 0.8738, 0.8217], ["O", 0.1829, 0.3899, 0.7138], ["O", 0.9989, 0.8256, 0.6499], ["Hf", 0.3153, 0.6688, 0.8357], ["O", 0.5452, 0.4541, 0.8814], ["O", 0.1034, 0.1815, 0.8709], ["O", 0.1152, 0.6597, 0.8591], ["O", 0.3718, 0.3547, 0.4712], ["O", 0.8751, 0.3665, 0.4709], ["Hf", 0.0867, 0.2723, 0.6106], ["O", 0.8666, 0.3946, 0.9864], ["O", 0.8259, 0.1217, 0.8756], ["O", 0.069, 0.5507, 0.6637], ["Hf", 0.3529, 0.748, 0.7249], ["O", 0.4914, 0.696, 0.6735], ["O", 0.3968, 0.8262, 0.86], ["O", 0.2248, 0.5423, 0.7966], ["O", 0.6725, 0.279, 0.7791], ["O", 0.7535, 0.7869, 0.7566], ["Hf", 0.5545, 0.8231, 0.8892], ["O", 0.5307, 0.7562, 0.9466], ["O", 0.0313, 0.719, 0.9364], ["O", 0.889, 0.8445, 0.5452], ["Hf", 0.6656, 0.2681, 0.561], ["Hf", 0.3098, 0.4096, 0.7615], ["Hf", 0.4298, 0.9283, 0.7969], ["O", 0.696, 0.2115, 0.5011], ["Hf", 0.523, 0.5018, 0.7015], ["O", 0.0144, 0.3816, 0.5719], ["O", 0.563, 0.924, 0.6554], ["O", 0.2535, 0.6387, 0.6195], ["Hf", 0.2335, 0.4973, 0.663], ["O", 0.7686, 0.2261, 0.6119], ["O", 0.6951, 0.6936, 0.4961], ["Hf", 0.8983, 0.5152, 0.5748], ["O", 0.1581, 0.7014, 0.4818], ["O", 0.007, 0.6718, 0.5836], ["O", 0.3668, 0.8935, 0.9825], ["O", 0.6159, 0.6238, 0.7343], ["O", 0.8792, 0.5854, 0.8959], ["O", 0.1494, 0.3118, 0.7917], ["O", 0.5058, 0.3191, 0.5752], ["O", 0.3438, 0.0376, 0.5595], ["Hf", 0.7058, 0.1175, 0.7473], ["Hf", 0.6621, 0.1754, 0.907], ["O", 0.8112, 0.9534, 0.6167], ["O", 0.5701, 0.216, 0.8548], ["Hf", 0.552, 0.3675, 0.8202], ["Hf", 0.055, 0.2718, 0.7282], ["Hf", 0.9192, 0.5713, 0.6953], ["O", 0.2044, 0.386, 0.9463], ["O", 0.5094, 0.8208, 0.748], ["Hf", 0.7126, 0.5233, 0.8945], ["O", 0.3345, 0.9697, 0.7307], ["Hf", 0.182, 0.0353, 0.5362], ["Hf", 0.6392, 0.6907, 0.7953], ["O", 0.2162, 0.7984, 0.6915], ["O", 0.2045, 0.164, 0.4915], ["Ti", 0.9476, 0.6937, 0.8608], ["O", 0.3239, 0.0486, 0.8226], ["O", 0.7948, 0.7267, 0.6716], ["O", 0.3212, 0.2293, 0.8967], ["O", 0.9003, 0.823, 0.4604], ["Hf", 0.9302, 0.2715, 0.88], ["O", 0.3029, 0.5564, 0.8931], ["O", 0.3457, 0.8791, 0.4722], ["O", 0.4714, 0.6354, 0.8126], ["Hf", 0.029, 0.7617, 0.5239], ["Hf", 0.7851, 0.3243, 0.6685], ["Ti", 0.4228, 0.672, 0.617], ["O", 0.7154, 0.0897, 0.9637], ["Hf", 0.1287, 0.5638, 0.9168], ["Hf", 0.6898, 0.0495, 0.6405], ["O", 0.9751, 0.7024, 0.7311], ["Hf", 0.3903, 0.147, 0.7218], ["O", 0.7679, 0.3389, 0.8978], ["O", 0.8642, 0.2454, 0.7337], ["O", 0.9598, 0.5742, 0.5086], ["Ti", 0.1836, 0.979, 0.7005], ["O", 0.3601, 0.238, 0.7754], ["O", 0.4052, 0.3342, 0.7011], ["O", 0.7375, 0.4366, 0.5527], ["Hf", 0.8627, 0.7906, 0.6039], ["O", 0.491, 0.4394, 0.7636], ["O", 0.148, 0.858, 0.5626], ["O", 0.922, 0.3391, 0.8208], ["O", 0.3693, 0.8249, 0.6109], ["O", 0.7661, 0.6498, 0.5791], ["O", 0.6921, 0.5339, 0.9577], ["Hf", 0.907, 0.8502, 0.7111], ["O", 0.0336, 0.9713, 0.7218], ["Ti", 0.6454, 0.5906, 0.539]]}, "structure_after_r2scan": {"lattice_angstrom": [[11.229, 0.0, 0.0], [0.0, 11.229, 0.0], [0.0, 0.0, 30.991]], "sites_fractional": [["Ge", 0.9853, 0.9561, 0.447], ["Ge", 0.2645, 0.2491, 0.4522], ["Ge", 0.9613, 0.4918, 0.4593], ["Ge", 0.252, 0.768, 0.4486], ["Ge", 0.4712, 0.9744, 0.4743], ["Ge", 0.7586, 0.2666, 0.4532], ["Ge", 0.4754, 0.4622, 0.4544], ["Ge", 0.7517, 0.7595, 0.451], ["Ge", 0.386, 0.1044, 0.4089], ["Ge", 0.3731, 0.6189, 0.4108], ["Ge", 0.8689, 0.117, 0.4111], ["Ge", 0.862, 0.618, 0.4046], ["Si", 0.1211, 0.3789, 0.4127], ["Si", 0.1283, 0.8729, 0.3986], ["Si", 0.6206, 0.3702, 0.4062], ["Si", 0.6114, 0.8861, 0.4101], ["Si", 0.2516, 0.0031, 0.3612], ["Si", 0.245, 0.4981, 0.3655], ["Si", 0.7435, 0.9959, 0.3646], ["Si", 0.7412, 0.4928, 0.3617], ["Ge", 0.0, 0.2495, 0.3664], ["Ge", 0.9963, 0.7435, 0.3614], ["Ge", 0.4968, 0.2434, 0.3632], ["Ge", 0.5012, 0.7483, 0.3652], ["Ge", 0.1264, 0.1236, 0.317], ["Ge", 0.3736, 0.3764, 0.317], ["Ge", 0.1264, 0.6236, 0.317], ["Ge", 0.3736, 0.8764, 0.317], ["Ge", 0.6264, 0.1236, 0.317], ["Ge", 0.8736, 0.3764, 0.317], ["Ge", 0.6264, 0.6236, 0.317], ["Ge", 0.8736, 0.8764, 0.317], ["Ge", 0.0014, 0.9986, 0.2707], ["Ge", 0.2486, 0.2514, 0.2707], ["Ge", 0.0014, 0.4986, 0.2707], ["Ge", 0.2486, 0.7514, 0.2707], ["Ge", 0.5014, 0.9986, 0.2707], ["Ge", 0.7486, 0.2514, 0.2707], ["Ge", 0.5014, 0.4986, 0.2707], ["Ge", 0.7486, 0.7514, 0.2707], ["Ge", 0.3736, 0.1236, 0.2255], ["Ge", 0.3736, 0.6236, 0.2255], ["Ge", 0.8736, 0.1236, 0.2255], ["Ge", 0.8736, 0.6236, 0.2255], ["Si", 0.1264, 0.3764, 0.2254], ["Si", 0.1264, 0.8764, 0.2254], ["Si", 0.6264, 0.3764, 0.2254], ["Si", 0.6264, 0.8764, 0.2254], ["Si", 0.2486, 0.9986, 0.1812], ["Si", 0.2486, 0.4986, 0.1812], ["Si", 0.7486, 0.9986, 0.1812], ["Si", 0.7486, 0.4986, 0.1812], ["Ge", 0.0014, 0.2514, 0.1812], ["Ge", 0.0014, 0.7514, 0.1812], ["Ge", 0.5014, 0.2514, 0.1812], ["Ge", 0.5014, 0.7514, 0.1812], ["Ge", 0.1264, 0.1236, 0.1359], ["Ge", 0.3736, 0.3764, 0.1359], ["Ge", 0.1264, 0.6236, 0.1359], ["Ge", 0.3736, 0.8764, 0.1359], ["Ge", 0.6264, 0.1236, 0.1359], ["Ge", 0.8736, 0.3764, 0.1359], ["Ge", 0.6264, 0.6236, 0.1359], ["Ge", 0.8736, 0.8764, 0.1359], ["Ge", 0.0044, 0.9983, 0.0894], ["Ge", 0.2484, 0.2494, 0.0902], ["Ge", 1.0, 0.5059, 0.0877], ["Ge", 0.247, 0.7491, 0.088], ["Ge", 0.5037, 0.0039, 0.0886], ["Ge", 0.7484, 0.2489, 0.0906], ["Ge", 0.4995, 0.5055, 0.0904], ["Ge", 0.746, 0.7549, 0.0881], ["Ge", 0.3763, 0.131, 0.0427], ["Ge", 0.3674, 0.6163, 0.0424], ["Ge", 0.8711, 0.1187, 0.0457], ["Ge", 0.8728, 0.6354, 0.0403], ["Si", 0.1287, 0.375, 0.0454], ["Si", 0.1235, 0.8755, 0.0417], ["Si", 0.6314, 0.3845, 0.0485], ["Si", 0.6282, 0.8846, 0.0418], ["Si", 0.266, 0.9857, 0.0029], ["Si", 0.2603, 0.4668, 0.9966], ["Si", 0.7702, 0.99, 0.9975], ["Si", 0.7614, 0.4883, 0.0029], ["Ge", 0.9666, 0.2784, 0.0048], ["Ge", 0.979, 0.7772, 0.99], ["Ge", 0.4942, 0.2875, 0.0009], ["Ge", 0.474, 0.7789, 0.0013], ["O", 0.7746, 0.4459, 0.715], ["O", 0.5841, 0.0813, 0.5906], ["O", 0.1934, 0.5872, 0.9792], ["O", 0.6964, 0.4945, 0.8154], ["Hf", 0.6359, 0.797, 0.7027], ["Hf", 0.1697, 0.208, 0.9324], ["Hf", 0.0538, 0.482, 0.816], ["Hf", 0.4245, 0.3191, 0.6337], ["O", 0.2989, 0.7891, 0.7877], ["O", 0.0878, 0.1314, 0.5809], ["O", 0.9502, 0.6243, 0.8203], ["Hf", 0.767, 0.9668, 0.8477], ["O", 0.5123, 0.6473, 0.5746], ["O", 0.9774, 0.2771, 0.6701], ["O", 0.2006, 0.0625, 0.9651], ["O", 0.7422, 0.9599, 0.7062], ["Hf", 0.1604, 0.8075, 0.6267], ["Hf", 0.3979, 0.3899, 0.9079], ["O", 0.543, 0.502, 0.5027], ["O", 0.3672, 0.3676, 0.8393], ["O", 0.8811, 0.8455, 0.8632], ["O", 0.4076, 0.5018, 0.6429], ["O", 0.9762, 0.4491, 0.7527], ["O", 0.1898, 0.1484, 0.7169], ["O", 0.6318, 0.9864, 0.8944], ["Hf", 0.4329, 0.0014, 0.6131], ["O", 0.8649, 0.8918, 0.9779], ["O", 0.9947, 0.2425, 0.9477], ["O", 0.5304, 0.0706, 0.7561], ["O", 0.399, 0.4151, 0.9813], ["Hf", 0.264, 0.2074, 0.8347], ["O", 0.596, 0.387, 0.6584], ["O", 0.8495, 0.4853, 0.6364], ["O", 0.531, 0.2656, 0.9451], ["O", 0.6579, 0.6843, 0.8702], ["O", 0.3316, 0.567, 0.7201], ["O", 0.2355, 0.345, 0.6281], ["O", 0.0612, 0.9519, 0.4967], ["O", 0.8003, 0.0235, 0.7914], ["O", 0.1969, 0.9823, 0.6467], ["O", 0.7076, 0.1832, 0.6889], ["O", 0.4138, 0.1411, 0.6553], ["Hf", 0.8081, 0.3805, 0.775], ["O", 0.067, 0.4328, 0.8808], ["O", 0.6048, 0.8704, 0.8239], ["O", 0.1789, 0.3925, 0.7171], ["O", 0.9944, 0.8166, 0.6521], ["Hf", 0.3126, 0.6705, 0.8393], ["O", 0.5478, 0.4517, 0.8829], ["O", 0.1018, 0.1845, 0.8735], ["O", 0.1335, 0.6795, 0.868], ["O", 0.3707, 0.3536, 0.4722], ["O", 0.8673, 0.3693, 0.4724], ["Hf", 0.0733, 0.2738, 0.6145], ["O", 0.8662, 0.3943, 0.9904], ["O", 0.825, 0.1243, 0.8767], ["O", 0.0609, 0.5452, 0.6655], ["Hf", 0.348, 0.749, 0.7272], ["O", 0.484, 0.696, 0.6753], ["O", 0.3969, 0.8257, 0.8622], ["O", 0.2222, 0.5418, 0.8012], ["O", 0.6659, 0.2722, 0.7805], ["O", 0.7488, 0.7814, 0.7574], ["Hf", 0.5547, 0.8215, 0.8907], ["O", 0.5288, 0.7575, 0.9485], ["O", 0.0274, 0.72, 0.9391], ["O", 0.8796, 0.8482, 0.5479], ["Hf", 0.6525, 0.2632, 0.5592], ["Hf", 0.3037, 0.41, 0.7646], ["Hf", 0.4295, 0.9253, 0.7991], ["O", 0.6869, 0.2124, 0.4996], ["Hf", 0.5131, 0.5001, 0.703], ["O", 0.0024, 0.3814, 0.5751], ["O", 0.5676, 0.9237, 0.6547], ["O", 0.2462, 0.6439, 0.6237], ["Hf", 0.2259, 0.4985, 0.6663], ["O", 0.7627, 0.2266, 0.6084], ["O", 0.6888, 0.6949, 0.4971], ["Hf", 0.89, 0.5172, 0.5722], ["O", 0.1506, 0.7056, 0.4841], ["O", 0.9953, 0.6714, 0.5832], ["O", 0.3629, 0.8902, 0.9856], ["O", 0.6117, 0.6182, 0.735], ["O", 0.8775, 0.5875, 0.8982], ["O", 0.1453, 0.3105, 0.7945], ["O", 0.4934, 0.3095, 0.5764], ["O", 0.3391, 0.0375, 0.562], ["Hf", 0.7086, 0.1121, 0.7491], ["Hf", 0.6616, 0.1758, 0.9092], ["O", 0.8211, 0.9548, 0.6222], ["O", 0.5686, 0.2187, 0.8577], ["Hf", 0.5515, 0.368, 0.8213], ["Hf", 0.0521, 0.2682, 0.7317], ["Hf", 0.9128, 0.5665, 0.697], ["O", 0.2097, 0.3843, 0.9491], ["O", 0.5054, 0.8208, 0.749], ["Hf", 0.7143, 0.5227, 0.8971], ["O", 0.3295, 0.9696, 0.7335], ["Hf", 0.1762, 0.0382, 0.5393], ["Hf", 0.6372, 0.6824, 0.7973], ["O", 0.2108, 0.8002, 0.6943], ["O", 0.2041, 0.1662, 0.4943], ["Ti", 0.9586, 0.7055, 0.8708], ["O", 0.3259, 0.0478, 0.8246], ["O", 0.788, 0.7243, 0.6727], ["O", 0.321, 0.2256, 0.8988], ["O", 0.8965, 0.8267, 0.4633], ["Hf", 0.9291, 0.2726, 0.8832], ["O", 0.3128, 0.553, 0.8961], ["O", 0.3429, 0.8754, 0.476], ["O", 0.4701, 0.6337, 0.8144], ["Hf", 0.0203, 0.7685, 0.525], ["Hf", 0.7695, 0.3378, 0.6603], ["Ti", 0.4141, 0.6749, 0.6192], ["O", 0.7142, 0.0887, 0.9658], ["Hf", 0.1404, 0.5635, 0.9189], ["Hf", 0.6972, 0.0508, 0.6421], ["O", 0.9676, 0.6976, 0.7325], ["Hf", 0.3862, 0.1453, 0.7234], ["O", 0.7683, 0.3378, 0.9031], ["O", 0.8824, 0.2265, 0.7509], ["O", 0.9517, 0.5746, 0.5085], ["Ti", 0.1756, 0.9781, 0.7042], ["O", 0.3544, 0.2365, 0.7765], ["O", 0.4001, 0.3321, 0.702], ["O", 0.7247, 0.4362, 0.5542], ["Hf", 0.8571, 0.7872, 0.6059], ["O", 0.4854, 0.4375, 0.765], ["O", 0.1401, 0.8617, 0.565], ["O", 0.913, 0.3575, 0.8277], ["O", 0.3645, 0.8304, 0.6145], ["O", 0.756, 0.6507, 0.5796], ["O", 0.6919, 0.5339, 0.9603], ["Hf", 0.9007, 0.8457, 0.7129], ["O", 0.0265, 0.9658, 0.7255], ["Ti", 0.6361, 0.5915, 0.5403]]}, "definitions": "The barrier for holes is the channel's valence edge less the insulator's, and that for electrons is the insulator's conduction edge less the channel's. By our own rule, the glass's valence edge passes over one filled level for every 20 anions, which in oxides usually puts it 0.2 to 0.7 eV under the highest, and with nitrogen can put it further. Its conduction edge passes over up to as many empty levels that are spread over fewer than ten atoms.", "run_times": ["r²SCAN and HSE06 on the channel's crystal in our DFT code (8 atoms): 227 s on 16 vCPUs (AMD EPYC).", "melt, quench and vibrations of the glass with PET-MAD, 6 runs (99 atoms): 1,401 to 1,451 s each on 4 vCPUs (AMD EPYC).", "r²SCAN relaxation of the glass in our DFT code, 6 runs (99 atoms): 182 to 562 s each on 16 vCPUs (AMD EPYC).", "levels of the glass in our DFT code, once with HSE06 and twice with dielectric-dependent PBE0, 6 runs (99 atoms): 435 to 839 s each on 16 vCPUs (AMD EPYC, Intel Xeon).", "melt and quench of the insulator on the channel with PET-MAD, 10 runs (224 atoms): 720 to 3,553 s each on 16 vCPUs (AMD EPYC, Intel Xeon).", "r²SCAN relaxation of the stack in our DFT code, 10 runs (224 atoms): 289 to 1,115 s each on 16 vCPUs (AMD EPYC, Intel Xeon)."]}